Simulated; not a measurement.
{"film": "amorphous In–Ga oxide (In:Ga = 3:1)", "defect": "an oxygen vacancy", "method": "Plane-wave PAW DFT in VASP 6.6.1, with the potentials In_d, Ga_d_GW, Zn, O and H, at 450 eV, in a periodic amorphous cell of about 72 metal atoms, made self-consistent at the one k-point (¼, ¼, ¼). Each run begins with a rough one in PBEsol, which in a charged cell gives a BRMIX warning, as it starts from neutral atoms. Every run is a single point at a structure that r²SCAN relaxed in our DFT code, in a cell that a learned potential had quenched. A defect's structure is a minimum from a search about one site. It needn't be the lowest there, nor its charge the stable one. The cell has one defect for about 100 O, and a uniform background cancels any charge. Its O are matched to the perfect film's by the least movement, which also names any vacant site, and a distance from the defect is from the nearest of that site and its H. r²SCAN and LAK are meta-GGAs, and HSE06 is a screened hybrid. A shift is a core electron's binding energy, as XPS sees it, less its element's mean in the perfect cell. An initial-state shift has no hole, and is that of the depth of r²SCAN's 1s level, for the metals too. A shift with the hole comes from the cost in total energy of taking an electron from one atom's O 1s, In 3d, Ga 2p or Zn 2p shell and out of the cell, while the valence electrons relax, without spin, and the atoms and the other core electrons are held. That cost less the 1s level's depth is set against its mean over eight O, or two atoms of that metal, drawn at random from the perfect cell, and the difference is added to the initial-state shift. A defect's cell is aligned with the perfect one on the levels of the half of the atoms that lie furthest from the defect. The atoms described are any hydroxyl's O, the nearest metal to any H on metal and, where electrons are trapped, the nearby metal or pair of metals whose spheres gain most s electrons in r²SCAN. Beside an H, those must also match the metals that hold the electrons in our DFT code. If that leaves no O or no metal, the most changed one is added, which is that within 4 Å whose 1s level the defect moves most, up or down. In, Ga and Zn count as bonded to O within 2.65, 2.35 and 2.5 Å, and to H within 2.45, 2.2 and 2.25, and H to O within 1.3.", "film's_making": "The film is modelled by 8 cubic, periodic and stoichiometric cells of 180 atoms, with no surface and no hydrogen of their own. A learned potential cooled each from a melt, at 10 K/ps from 1,900 to 700 K, at no pressure. r²SCAN relaxed the cells to zero pressure, though a cube keeps a shear stress of about 1 GPa, and aged them: it put a vacancy (neutral, and +2) or a proton at each O, or a hydride beside each metal atom, relaxed, undid that and relaxed again, and kept any form that was over 0.04 eV lower with no O–O or metal–metal bond. A wider search can still find lower ones. A sputtered or ALD film isn't made so, and its structure may differ.", "known_errors": "An initial-state shift can have the wrong sign beside a defect: in our first 450 or so defects, r²SCAN's hole added 0.4 to 1.0 eV at a hydroxyl, and took 0.3 to 1.0 eV from a metal with trapped electrons, 0.2 ± 0.1 from a hydride's metal and 0.1 ± 0.2 from an O beside a vacancy. Beside a charged defect that was alone, with no free carriers, the shifts would be roughly 0.2 eV higher for each positive charge and lower for each negative one, which can be 100% of them, and that isn't added. The few drawn atoms leave the zero of the shifts with a hole unsure by about 0.04 eV, or 8% of a shift of 0.5 eV. In five defects' cells, a cutoff of 600 eV or four k-points moved r²SCAN's shifts by at most 0.01 eV, or 2% of their mean size. Between gases, such shifts were within about 5% of those of PySCF with all electrons, though each metal had only two or three gases. No larger cell was tried, and no second code has repeated a film.", "lab_check": "Against hydroxyls' measured O 1s shifts in eight crystalline hydroxides and oxyhydroxides, r²SCAN's were 14% (0.16 eV) off on average, mostly too small, which passes our bar of 25%. LAK's and HSE06's were 12% off. In amorphous InGaZnO₄, ZnGa₂O₄ and ZnAl₂O₄, seven separations of O 1s from a metal's line, less the same in that metal's own oxide, were 92% (0.23 eV) off in r²SCAN, which misses that bar, though the sources themselves scatter by 0.1 to 0.3 eV. The shifts of metal–metal bonds in GaSe and InSe had the right sign and were 33% too small, but are too few for a test. No shift at a vacancy or a hydride was checked.", "series": "XPS shifts: oxygen vacancies in amorphous In–Ga oxide (In:Ga = 3:1)", "cell": {"name": "cell 4, site 145", "atoms_with_no_defect": "In54 Ga18 O108", "side_Å": 13.26, "film's_density_g/cm³": 6.51}, "charge": "+2", "metals_about_the_vacant_site_in_the_perfect_film": "In4", "atoms_within_4_Å_of_the_defect_or_described_below,_by_their_numbers_in_this_cell,_xyz_in_Å": "the vacant site: 0.00 0.00 0.00; O 96: 1.82 1.20 -0.85; O 123: -1.06 -2.03 -0.69; In 25: -1.98 -1.06 0.90; In 43: 2.45 -0.25 0.56; In 29: 0.13 1.14 -2.30; O 101: 1.49 0.46 2.18; O 148: -1.32 0.26 2.40; O 176: -1.21 2.27 -1.22; O 76: -0.25 -2.29 1.82; In 51: -0.08 1.92 2.39; In 27: 0.56 -3.16 0.11; O 116: 2.37 -2.16 -0.23; O 118: -0.97 -0.49 -3.06; O 84: -3.38 0.09 -0.03; In 38: 0.45 -0.98 3.33; O 73: 0.79 3.41 1.22; O 138: 1.72 0.11 -3.39; In 41: -3.20 1.80 -1.18; Ga 64: -1.96 -2.80 -2.07", "about_this_form": ["A wider search in r²SCAN has since found a lower form at this site and charge.", "The film doesn't go back once this defect is undone, so its changes include a lasting rearrangement."], "atoms": [{"line": "O 1s of atom 123", "is": "the most changed O within 4 Å", "neighbours_(and_how_many_O_each_metal_has)": "Ga at 1.82 Å (4 O), In at 2.08 Å (5 O), In at 2.13 Å (5 O)", "from_the_defect_Å": 2.39, "in_the_perfect_film": "Ga at 1.78 Å (4 O), In at 2.06 Å (6 O), In at 2.08 Å (5 O)", "moved_from_there_Å": 0.49, "initial-state_shift_in_r²SCAN_eV": 0.26, "of_which_the_change_from_the_perfect_film_eV": 0.43, "shift_with_the_hole_eV": {"r²SCAN": 0.34, "LAK": 0.35, "HSE06": 0.36}}, {"line": "In 3d of atom 25", "is": "the most changed metal within 4 Å", "neighbours": "O at 2.03, 2.08, 2.11, 2.12 and 2.31 Å; nearest metal In at 3.19 Å", "from_the_defect_Å": 2.42, "in_the_perfect_film": "O at 2.06, 2.07, 2.17, 2.19, 2.26 and 2.34 Å; nearest metal In at 3.12 Å", "moved_from_there_Å": 0.17, "initial-state_shift_in_r²SCAN_eV": -0.06, "of_which_the_change_from_the_perfect_film_eV": 0.47, "shift_with_the_hole_eV": {"r²SCAN": -0.03, "LAK": -0.06, "HSE06": -0.01}}], "other_atoms_within_4_Å": {"columns": "the atom (and its neighbours), its distance from the defect in Å, its initial-state shift in r²SCAN, and the change in that from the perfect film, in eV", "rows": ["O 96 (In4) 2.34 0.25 0.26", "In 43 (4 O, was 5 O) 2.52 0.20 -0.01", "In 29 (5 O, was 6 O) 2.57 -0.13 0.08", "O 101 (In3, was In3Ga) 2.68 0.02 -0.03", "O 148 (In4) 2.75 0.04 0.26", "O 176 (In3, was In4) 2.85 0.09 -0.33", "O 76 (In4) 2.94 0.16 0.24", "In 51 (6 O) 3.07 0.15 -0.12", "In 27 (5 O) 3.21 0.05 0.02", "O 116 (In4) 3.21 0.54 0.13", "O 118 (In2Ga) 3.24 -0.44 0.03", "O 84 (In3) 3.38 -0.20 0.07", "In 38 (6 O) 3.50 -0.21 0.15", "O 73 (In4) 3.71 -0.07 -0.42", "O 138 (In4) 3.80 -0.41 0.06", "In 41 (5 O) 3.86 -0.07 -0.25", "Ga 64 (4 O) 4.00 -0.03 0.06"]}, "initial-state_shifts_in_r²SCAN_of_the_cell's_107_O": {"mean_change_from_the_perfect_film_of_the_11_within_4_Å_eV": 0.07, "greatest_eV": {"here": 0.82, "at_the_same_sites_in_the_perfect_film": 0.73}, "number_over_+0.8_eV": {"here": 1, "at_the_same_sites_in_the_perfect_film": 0}}, "rough_addition_to_the_shifts_beside_the_defect_if_it_were_alone,_with_no_background_or_free_carriers,_as_a_point_charge_in_the_film's_calculated_static_permittivity_eV": 0.34, "mean_seconds_for_one_hole_on_16_vCPUs,_with_the_last_two_starting_from_r²SCAN's_orbitals": {"the start in PBEsol": 275, "r²SCAN": 374, "LAK": 545, "HSE06": 2464}, "run_times": ["r²SCAN ground state, with core levels and field gradients, in VASP, 2 runs (179 to 180 atoms): 552 to 716 s each on 16 vCPUs (AMD EPYC, Intel Xeon).", "single points with a core hole in r²SCAN, then LAK, then HSE06, in VASP, 2 runs (179 atoms): 2,795 to 4,526 s each on 16 vCPUs (AMD EPYC).", "LAK ground state, with core levels and field gradients, in VASP (179 atoms): 1,265 s on 16 vCPUs (AMD EPYC).", "HSE06 ground state, with core levels and field gradients, in VASP (179 atoms): 3,832 s on 16 vCPUs (AMD EPYC)."]}